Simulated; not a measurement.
{"step": "CF2C(O)CC(CF3)O* → CF3C(O)CC(CF)O* + F*", "face": "Cu(111)", "about": "Part of a network of reactions for the thermal atomic layer deposition of Cu on itself. The slab was cut from the crystal at rev-vdW-DF2's lattice (a = 3.608 Å), and is 6.2 Å thick, with its lowest 50% of atoms held. In rev-vdW-DF2's tests of this slab with Cl, CO and an adatom, a finer k-mesh than the energies' moved an energy of adsorption by up to 0.02 eV (1.4%), a wider cell (where the site was the same) by 0.03 eV (2.2%), and more held layers by 0.04 eV (3.0%), where the percentages are of those energies' mean size.", "method": "Plane-wave PAW DFT in our DFT code. rev-vdW-DF2 made the structures and vibrations, from starts that learned potentials proposed, and r²SCAN+rVV10, optB88-vdW and RPBE are single points on those structures. optB88-vdW is close kin to rev-vdW-DF2, so their agreement shows little, and RPBE has no dispersion, so it binds large fragments too weakly. A star marks what is adsorbed. Each fragment is alone in its cell on a clean face, where a film that grows is crowded and rough. Energies are electronic, with no zero-point energy unless they say so. The slab is Cu100, with its lowest 50 atoms held, in a cell of 1.41 nm² by 25 Å, with a dipole correction. Its k-mesh is 2×2 shifted for structures and 3×3 shifted for energies, which are extrapolated from a Gaussian smearing of 0.2 eV. Each energy had a search for lower electronic states. rev-vdW-DF2's also tested for a magnet, and the other methods have spin only where it found one. Wavenumbers are with the slab held still, so by the reduced mass the stretch of a bond to one of its atoms is too low, by up to about half where that atom is much the lighter. Reactants and products are each at their lowest found, and apart, from runs that aren't among those timed here. Atoms count as bonded within 1.22 times the sum of their covalent radii plus 0.1 Å, and hollows of different stacking aren't told apart.", "search": "The learned potential PET-MAD began 18 scans and 40 guesses with the bonds half made, and refined the lowest, which it also tried at 24 other places. Another learned potential climbed from 32 copies of the lowest tops. DFT tried 3 of the lowest paths, and a lower one may exist. Moves between sites and conformers are taken to be faster than the step. One calculator jumped between all these structures, which is the likely cause of any warning on its trajectory's energy.", "known_errors": ["Against 15 barriers of small molecules on Ru, Rh, Ir and NiAl, derived from measurements (three are those of functionals that match molecular beams, one of them RPBE), the mean absolute error was 0.41 eV (46% of the mean size) in rev-vdW-DF2, 0.50 (55%) in r²SCAN+rVV10, 0.35 (39%) in optB88-vdW and 0.16 (18%) in RPBE. On average rev-vdW-DF2 put the 7 from the gas 0.56 eV (77%) too low, the 5 splittings on the surface 0.29 eV (31%) too low and the 3 recombinations 0.28 eV (22%) too high. In rev-vdW-DF2, 29 differences between them of over 0.2 eV (0.87 on average) were 58% off, and 86% had the right sign. So rev-vdW-DF2 missed our pass mark (0.2 eV and 25%, with differences under 50% off and 85% right in sign). RPBE met it. Trends between faces are barely tested. No measured case had a halogen, a precursor or a large ligand, or was on Mo or a silicide.", "A random 162 steps were searched again on PET-MAD alone, about three times as hard and from another seed. In rev-vdW-DF2 its top was over 0.1 eV lower (about 14% of a typical barrier) in 24, and that much higher in 11. Only 10 of the lower ones were converged saddles that lead to the products, and those were at most 0.5 eV lower.", "As a test of the program alone, VASP made r²SCAN+rVV10 single points on the same structures for 1099 steps of smaller fragments without spin. Its barriers differed from our DFT code's by a mean 0.004 eV (0.6% of their mean size), and by at most 0.03."], "outcome": "The top is a saddle that was converged on DFT's forces, with a negative curvature along its mode. DFT relaxations from its two sides gave the structures before and after it. Those could stop at 0.05 eV/Å, so either may be a shelf and no true minimum.", "top_above_the_reactants_eV": {"rev-vdW-DF2": 0.8, "r²SCAN+rVV10": 0.7, "optB88-vdW": 0.75, "RPBE": 0.92, "range": "0.22 eV, 28% of their mean size (0.10 eV without RPBE)"}, "reaction_energy_eV": {"rev-vdW-DF2": 0.03, "r²SCAN+rVV10": -0.21, "optB88-vdW": 0.0, "RPBE": 0.19, "range": "0.40 eV, 372% of their mean size (0.24 eV without RPBE)", "signs": "differ, but only by RPBE's"}, "rates": {"about": "By transition-state theory, at kT/h over the highest in free energy of the top and the two sides, with no tunnelling, diffusion or count of equivalent paths. Where two fragments meet, a constant is per site, and is to be multiplied by both coverages. The adsorbate's atoms vibrate harmonically on a rigid slab, with imaginary modes and those under 50 cm⁻¹ raised to that, which understates the entropy of what is loosely bound.", "°C": [200, 300, 400], "forward": {"rev-vdW-DF2_zero_point_change_to_the_top_eV": -0.07, "rev-vdW-DF2_prefactor_over_the_top_at_300_°C_per_s": "9.1e+12", "log10_rate_constant_per_s": {"rev-vdW-DF2": [5.1, 6.5, 7.5], "r²SCAN+rVV10": [6.1, 7.4, 8.2], "optB88-vdW": [5.6, 7.0, 7.9], "RPBE": [3.8, 5.4, 6.6], "range": [2.3, 2.0, 1.6], "range_without_RPBE": [1.0, 0.9, 0.7]}}, "backward": {"rev-vdW-DF2_zero_point_change_to_the_top_eV": 0.0, "rev-vdW-DF2_prefactor_over_the_top_at_300_°C_per_s": "7.0e+12", "log10_rate_constant_per_s": {"rev-vdW-DF2": [4.7, 6.1, 7.1], "r²SCAN+rVV10": [3.1, 4.8, 6.0], "optB88-vdW": [4.9, 6.3, 7.3], "RPBE": [5.0, 6.4, 7.4], "range": [1.9, 1.6, 1.4], "range_without_RPBE": [1.8, 1.5, 1.3]}}}, "in_rev-vdW-DF2": {"apart": {"CF2C(O)CC(CF3)O*": "O to 1 Cu (×2); C to 1 Cu (×2); C to 2 Cu", "F*": "F to 3 Cu", "CF3C(O)CC(CF)O*": "C to 2 Cu (×2); C to 1 Cu; O to 2 Cu"}, "along_the_path": {"before": {"eV_against_the_top_on_the_structures_mesh": -0.37, "parting_C10–F11_Å": 1.42, "bonded": "C to 2 Cu; C to 1 Cu (×2); O to 2 Cu"}, "top": {"eV_against_the_top_on_the_structures_mesh": 0.0, "parting_C10–F11_Å": 2.04, "bonded": "C to 2 Cu; C to 1 Cu (×2); O to 2 Cu; F to 2 Cu"}, "after": {"eV_against_the_top_on_the_structures_mesh": -0.67, "parting_C10–F11_Å": 3.34, "bonded": "C to 2 Cu (×2); C to 1 Cu; O to 2 Cu; F to 3 Cu"}}, "at_the_top": {"bonds_to_the_slab_Å": {"C3–Cu(s)": [1.98, 2.21], "C4–Cu(s)": [2.26], "O5–Cu(s)": [2.05, 2.19], "C10–Cu(s)": [1.93], "F11–Cu(s)": [2.11, 2.17]}, "own_bonds_Å": {"O1–C2": 1.22, "C2–C3": 1.47, "C3–C4": 1.41, "C4–O5": 1.32, "C4–C6": 1.54, "C6–F7": 1.34, "C6–F8": 1.37, "C6–F9": 1.35, "C2–C10": 1.54, "C10–F12": 1.31}, "bader_charge_e": -1.61, "bader_charges_e": {"O1": -1.03, "C2": 0.99, "C3": -0.34, "C4": 0.64, "O5": -1.08, "C6": 1.78, "F7": -0.61, "F8": -0.63, "F9": -0.63, "C10": 0.56, "F11": -0.64, "F12": -0.62}, "work_function_eV": {"clean": 5.04, "with_it": 5.85}, "d_band_centre_of_the_bonded_atoms_when_clean_eV": -2.45, "largest_move_of_a_slab_atom_Å": 0.13, "wavenumbers_cm-1": "212i 36 49 54 72 86 115 141 153 160 200 206 246 268 297 328 347 392 417 453 488 563 630 664 669 751 773 908 1030 1068 1127 1154 1163 1232 1354 1609", "structure_Å": "O1 0.00 0.00 3.78; C2 0.10 0.04 2.56; C3 -0.30 -1.04 1.64; C4 -0.50 -2.36 2.11; O5 -1.43 -3.17 1.64; C6 0.31 -2.99 3.25; F7 -0.38 -2.96 4.40; F8 0.58 -4.29 2.96; F9 1.50 -2.38 3.44; C10 0.48 1.37 1.89; F11 2.42 0.79 1.69; F12 0.69 2.29 2.80; Cu(s) 0.36 -2.38 0.01; Cu(s) -1.15 -0.25 0.04; Cu(s) -2.44 -2.44 0.01; Cu(s) -1.04 -4.65 0.07; Cu(s) 0.19 1.97 0.08; Cu(s) 1.56 -0.26 0.00; Cu(s) 2.84 2.03 0.02"}}, "notes": ["Whatever has over nine atoms other than H is in a wider cell than the rest. Each energy is taken against its own cell's clean slab."], "run_times": ["a search for a fragment's poses with the learned potential PET-MAD (112 atoms): 1,072 s on 16 vCPUs (AMD EPYC).", "a search for a step's saddles with the learned potential PET-MAD (112 atoms): 1,080 s on 16 vCPUs (Intel Xeon).", "rev-vdW-DF2 search for a saddle and its ends in our DFT code, with the learned potential PET-MAD choosing the steps (112 atoms): 1,414 s on 16 vCPUs (AMD EPYC).", "rev-vdW-DF2 relaxation of a slab in our DFT code (100 atoms): 52 s on 16 vCPUs (AMD EPYC).", "rev-vdW-DF2 single point on a slab in our DFT code, with a search for lower electronic states, 3 runs (100 to 112 atoms): 39 to 812 s each on 16 vCPUs (AMD EPYC, Intel Xeon).", "r²SCAN+rVV10 single point on a slab in our DFT code, with a search for lower electronic states, 2 runs (100 to 112 atoms): 264 to 310 s each on 16 vCPUs (AMD EPYC).", "optB88-vdW single point on a slab in our DFT code, with a search for lower electronic states, 2 runs (100 to 112 atoms): 119 to 194 s each on 16 vCPUs (AMD EPYC, Intel Xeon).", "RPBE single point on a slab in our DFT code, with a search for lower electronic states, 2 runs (100 to 112 atoms): 83 to 118 s each on 16 vCPUs (AMD EPYC, Intel Xeon).", "searches for saddles and their ends with a learned potential, and not DFT (112 atoms): 22 s on one shared H100.", "rev-vdW-DF2 force constants of an adsorbate by finite differences in our DFT code, 2 runs (112 atoms): 1,637 to 4,527 s each on 16 vCPUs (AMD EPYC, Intel Xeon)."]}